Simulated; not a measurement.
{"film": "amorphous InGaZnO₄ (cooled at 270 K/ps)", "defect": "an oxygen vacancy", "method": "Plane-wave PAW DFT in VASP 6.6.1, with the potentials In_d, Ga_d_GW, Zn, O and H, at 450 eV, in a periodic amorphous cell of about 72 metal atoms, made self-consistent at the one k-point (¼, ¼, ¼). Each run begins with a rough one in PBEsol, which in a charged cell gives a BRMIX warning, as it starts from neutral atoms. Every run is a single point at a structure that r²SCAN relaxed in our DFT code, in a cell that a learned potential had quenched. A defect's structure is a minimum from a search about one site. It needn't be the lowest there, nor its charge the stable one. The cell has one defect for about 100 O, and a uniform background cancels any charge. Its O are matched to the perfect film's by the least movement, which also names any vacant site, and a distance from the defect is from the nearest of that site and its H. r²SCAN and LAK are meta-GGAs, and HSE06 is a screened hybrid. A shift is a core electron's binding energy, as XPS sees it, less its element's mean in the perfect cell. An initial-state shift has no hole, and is that of the depth of r²SCAN's 1s level, for the metals too. A shift with the hole comes from the cost in total energy of taking an electron from one atom's O 1s, In 3d, Ga 2p or Zn 2p shell and out of the cell, while the valence electrons relax, without spin, and the atoms and the other core electrons are held. That cost less the 1s level's depth is set against its mean over eight O, or two atoms of that metal, drawn at random from the perfect cell, and the difference is added to the initial-state shift. A defect's cell is aligned with the perfect one on the levels of the half of the atoms that lie furthest from the defect. The atoms described are any hydroxyl's O, the nearest metal to any H on metal and, where electrons are trapped, the nearby metal or pair of metals whose spheres gain most s electrons in r²SCAN. Beside an H, those must also match the metals that hold the electrons in our DFT code. If that leaves no O or no metal, the most changed one is added, which is that within 4 Å whose 1s level the defect moves most, up or down. In, Ga and Zn count as bonded to O within 2.65, 2.35 and 2.5 Å, and to H within 2.45, 2.2 and 2.25, and H to O within 1.3.", "film's_making": "The film is modelled by 8 cubic, periodic and stoichiometric cells of 168 atoms, with no surface and no hydrogen of their own. A learned potential cooled each from a melt, at 270 K/ps from 1,900 to 700 K, at no pressure. r²SCAN relaxed the cells to zero pressure, though a cube keeps a shear stress of about 1 GPa, and aged them: it put a vacancy (neutral, and +2) or a proton at each O, or a hydride beside each metal atom, relaxed, undid that and relaxed again, and kept any form that was over 0.04 eV lower with no O–O or metal–metal bond. A wider search can still find lower ones. A sputtered or ALD film isn't made so, and its structure may differ.", "known_errors": "An initial-state shift can have the wrong sign beside a defect: in our first 450 or so defects, r²SCAN's hole added 0.4 to 1.0 eV at a hydroxyl, and took 0.3 to 1.0 eV from a metal with trapped electrons, 0.2 ± 0.1 from a hydride's metal and 0.1 ± 0.2 from an O beside a vacancy. Beside a charged defect that was alone, with no free carriers, the shifts would be roughly 0.2 eV higher for each positive charge and lower for each negative one, which can be 100% of them, and that isn't added. The few drawn atoms leave the zero of the shifts with a hole unsure by about 0.04 eV, or 8% of a shift of 0.5 eV. In five defects' cells, a cutoff of 600 eV or four k-points moved r²SCAN's shifts by at most 0.01 eV, or 2% of their mean size. Between gases, such shifts were within about 5% of those of PySCF with all electrons, though each metal had only two or three gases. No larger cell was tried, and no second code has repeated a film.", "lab_check": "Against hydroxyls' measured O 1s shifts in eight crystalline hydroxides and oxyhydroxides, r²SCAN's were 14% (0.16 eV) off on average, mostly too small, which passes our bar of 25%. LAK's and HSE06's were 12% off. In amorphous InGaZnO₄, ZnGa₂O₄ and ZnAl₂O₄, seven separations of O 1s from a metal's line, less the same in that metal's own oxide, were 92% (0.23 eV) off in r²SCAN, which misses that bar, though the sources themselves scatter by 0.1 to 0.3 eV. The shifts of metal–metal bonds in GaSe and InSe had the right sign and were 33% too small, but are too few for a test. No shift at a vacancy or a hydride was checked.", "series": "XPS shifts: oxygen vacancies in amorphous InGaZnO₄ (cooled at 270 K/ps)", "cell": {"name": "cell 4, site 84", "atoms_with_no_defect": "In24 Ga24 Zn24 O96", "side_Å": 12.87, "film's_density_g/cm³": 5.75}, "charge": "+2", "metals_about_the_vacant_site_in_the_perfect_film": "InGa2", "atoms_within_4_Å_of_the_defect_or_described_below,_by_their_numbers_in_this_cell,_xyz_in_Å": "the vacant site: 0.00 0.00 0.00; O 155: 1.30 -0.54 0.26; Ga 34: 1.05 0.34 1.79; In 19: -0.02 -2.18 0.09; O 147: -1.46 -1.32 -1.35; Ga 31: -1.69 0.58 -1.61; O 119: -0.60 1.09 2.10; O 146: -1.28 -1.63 1.83; O 156: -1.43 2.23 -0.81; Zn 51: 2.52 -0.96 -1.23; Ga 44: -1.48 2.37 1.03; O 93: -0.52 0.60 -3.06; O 102: 1.21 -2.44 -1.68; O 89: 2.11 1.86 1.72; Ga 46: -2.21 -0.03 2.51; O 103: -2.98 1.06 1.19; O 128: 2.43 0.47 -2.60; In 6: -0.24 -1.86 -3.12; O 78: 1.27 -0.62 3.36; Ga 33: 1.17 1.93 -3.06; O 83: 1.05 -3.21 1.77; O 159: -3.53 0.42 -1.49; Zn 59: 0.15 -2.23 3.22; O 75: -0.17 3.70 1.46", "about_this_form": ["The film doesn't go back once this defect is undone, so its changes include a lasting rearrangement."], "atoms": [{"line": "O 1s of atom 89", "is": "the most changed O within 4 Å", "neighbours_(and_how_many_O_each_metal_has)": "Ga at 1.77 Å (4 O), Ga at 1.86 Å (4 O), In at 2.10 Å (5 O)", "from_the_defect_Å": 3.3, "in_the_perfect_film": "Ga at 1.80 Å (4 O), Ga at 1.88 Å (5 O), In at 2.05 Å (6 O)", "moved_from_there_Å": 0.25, "initial-state_shift_in_r²SCAN_eV": 0.73, "of_which_the_change_from_the_perfect_film_eV": 0.69, "shift_with_the_hole_eV": {"r²SCAN": 1.16, "LAK": 1.19, "HSE06": 1.22}}, {"line": "Ga 2p of atom 31", "is": "the most changed metal within 4 Å", "neighbours": "O at 1.85, 1.86, 1.86 and 1.93 Å; nearest metal In at 3.05 Å", "from_the_defect_Å": 2.41, "in_the_perfect_film": "O at 1.90, 1.92, 1.93, 1.97 and 2.11 Å; nearest metal In at 3.17 Å", "moved_from_there_Å": 0.48, "initial-state_shift_in_r²SCAN_eV": 0.52, "of_which_the_change_from_the_perfect_film_eV": 0.26, "shift_with_the_hole_eV": {"r²SCAN": 0.49, "LAK": 0.5, "HSE06": 0.52}}], "other_atoms_within_4_Å": {"columns": "the atom (and its neighbours), its distance from the defect in Å, its initial-state shift in r²SCAN, and the change in that from the perfect film, in eV", "rows": ["O 155 (InGaZn, was InGa2Zn) 1.43 -0.12 -0.19", "Ga 34 (4 O, was 5 O) 2.10 -0.13 -0.09", "In 19 (6 O) 2.18 0.14 -0.06", "O 147 (In3Ga) 2.39 0.57 0.54", "O 119 (Ga3, was InGa3) 2.44 0.12 0.03", "O 146 (InGaZn2) 2.76 0.44 -0.12", "O 156 (Ga3) 2.77 0.48 0.14", "Zn 51 (4 O) 2.97 0.14 0.10", "Ga 44 (5 O) 2.98 -0.14 -0.03", "O 93 (InGa3) 3.17 0.58 0.09", "O 102 (In2Zn2) 3.20 -0.05 -0.09", "Ga 46 (5 O, was 4 O) 3.35 0.00 -0.15", "O 103 (Ga3, was InGa3) 3.38 -0.05 -0.30", "O 128 (InGaZn2) 3.59 0.17 0.02", "In 6 (6 O) 3.64 0.33 0.19", "O 78 (Ga2Zn) 3.64 0.30 0.08", "Ga 33 (5 O) 3.80 -0.06 -0.02", "O 83 (InGa2Zn) 3.81 0.22 -0.11", "O 159 (InGa2) 3.86 0.20 0.18", "Zn 59 (4 O) 3.92 0.12 0.01", "O 75 (In2GaZn) 3.98 -0.07 0.28"]}, "initial-state_shifts_in_r²SCAN_of_the_cell's_95_O": {"mean_change_from_the_perfect_film_of_the_14_within_4_Å_eV": 0.09, "greatest_eV": {"here": 1.39, "at_the_same_sites_in_the_perfect_film": 0.72}, "number_over_+0.8_eV": {"here": 1, "at_the_same_sites_in_the_perfect_film": 0}}, "rough_addition_to_the_shifts_beside_the_defect_if_it_were_alone,_with_no_background_or_free_carriers,_as_a_point_charge_in_the_film's_calculated_static_permittivity_eV": 0.42, "mean_seconds_for_one_hole_on_16_vCPUs,_with_the_last_two_starting_from_r²SCAN's_orbitals": {"the start in PBEsol": 203, "r²SCAN": 309, "LAK": 384, "HSE06": 1850}, "run_times": ["r²SCAN ground state, with core levels and field gradients, in VASP, 2 runs (167 to 168 atoms): 773 to 832 s each on 16 vCPUs (Intel Xeon).", "single points with a core hole in r²SCAN, then LAK, then HSE06, in VASP, 2 runs (167 atoms): 2,481 to 3,012 s each on 16 vCPUs (Intel Xeon).", "LAK ground state, with core levels and field gradients, in VASP (167 atoms): 541 s on 16 vCPUs (AMD EPYC).", "HSE06 ground state, with core levels and field gradients, in VASP (167 atoms): 3,199 s on 16 vCPUs (AMD EPYC)."]}